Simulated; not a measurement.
{"formula": "V5Cr4Al", "space_group": "P4/mmm", "property": "Bader charges", "method": {"name": "r²SCAN, with Bader's analysis of the density", "program": "our DFT code", "known_error": "In our tests on over 100 crystals, our DFT code's and VASP's mean charges of an element differed by 0.01 e in the median, and by about 0.3 e at most, in perchlorates, where our DFT code's match a calculation with all the electrons."}, "notes": ["Sites are numbered by element in the order of the structure's list, and are given only where an element's atoms differ by 0.05 e or more.", "A Bader charge is not an oxidation state: in a salt it's usually smaller, and in an alloy it also counts how the atoms share the space.", "Our own script averages the atoms' charges, and gives any maximum of the density on a bond between two like atoms of a non-metal or metalloid to those atoms.", "Electrons between the atoms, as in an electride, count as an atom's unless the density has a maximum there.", "The remaining notes are on the crystal's structure and ground state.", "r²SCAN puts the magnetic metals Cr, Fe and Co too low in energy beside many of their compounds, so one that has been made can seem unstable, most of all where that element is among its competing phases.", "r²SCAN can give a metal moments that are too large, or that the real one lacks, and can choose the wrong order."], "structure": {"cell": {"a": 2.991, "c": 14.665}, "sites": [["V", "1a", 0, 0, 0], ["V", "2g", 0, 0, 0.197], ["V", "2g", 0, 0, 0.3881], ["Cr", "2h", 0.5, 0.5, 0.0995], ["Cr", "2h", 0.5, 0.5, 0.2997], ["Al", "1d", 0.5, 0.5, 0.5]], "relaxed_in": "r²SCAN", "starting_structure": "a calculated one from the Alexandria database"}, "values": {"mean_charges_e": {"V": 0.41, "Cr": -0.45, "Al": -0.23}, "charges_of_unlike_sites_e": {"V1": 0.45, "V2": 0.5, "V3": 0.3}, "mean_basin_volumes_Å3": {"V": 12.0, "Cr": 14.1, "Al": 15.0}}, "ground_state": {"method": "r²SCAN", "program": "our DFT code", "energy_above_hull_meV_per_atom": 77, "magnetic_order": "antiferromagnetic"}, "run_times": {"this_property": ["Our DFT code, r²SCAN single point with Bader charges (20 atoms, 338 k-points, spin-polarised): 66 s on 16 vCPUs (AMD EPYC)."]}}